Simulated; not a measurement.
{"formula": "TiGe2O6", "space_group": "C2/c", "property": "point defect", "of": {"defect": "Cl on O's site", "site": ["O", "8f", 0.1346, 0.4768, 0.9442]}, "method": {"name": "r²SCAN supercell at one k-point, searched from several starting structures in PBEsol, relaxed in VASP, given its energies by single points in our DFT code, corrected for its size, and set against HSE06's band edges", "program": "VASP 6.6.1 for the supercells' structures, with our DFT code for their energies, our DFT code for the band edges and the permittivity, and pydefect 0.10.1 for the correction", "known_error": "Twenty donors' levels were 0.15 eV from measured ones on average, but the seven deeper than 0.1 eV were 0.4 off and the worst 1.4; formation energies were 0.5 eV off for Schottky and Frenkel pairs, nearly all in halides, and a like calculation of neutral oxygen vacancies was 0.8 eV off. All those tests but the oxygen vacancies' had VASP's energies for the supercells, and not our DFT code's. The cells weren't relaxed again in our DFT code, which would usually change the energies only slightly. A capture's relaxation and emission peak are more sensitive to that."}, "notes": ["The remaining notes are on the crystal's structure and ground state.", "In a wide-gap oxide of Ti, V, Nb, Ta, Mo or W, the gap in r²SCAN is typically 0 to 15% below the measured edge of absorption, by our tests."], "caution": "Some of these results are doubtful; see the notes after them.", "values": {"host_band_gap_eV": 5.13, "stable_charges": [1, 0, -1], "further_charges_may_be_stable": true, "transition_levels": [{"charges": "+1/0", "above_valence_band_eV": 4.01, "below_conduction_band_eV": 1.12, "kind": "electron localised at the defect"}, {"charges": "0/-1", "above_valence_band_eV": null, "below_conduction_band_eV": null}], "formation_energy_with_fermi_level_at_valence_band_top_eV": {"+1": -2.23, "0": 1.78, "-1": 6.21}, "formation_energy_with_fermi_level_in_mid_gap_eV": 0.33, "growth_for_these_energies": {"favours_the_defect": "most", "chemical_potentials_from_elements_at_0_K_eV": {"Cl": -1.37, "O": -2.73}, "in_equilibrium_with": ["the phases into which the crystal would decompose, in its place", "elemental Ge", "solid GeO₂ from the Materials Project", "solid GeCl₄ from the Materials Project"]}, "unpaired_electrons": {"+1": 0, "0": 1, "-1": 0}, "capture_of_a_carrier": {"charge_before": 0, "captures": "hole", "zero_phonon_line_eV": 4.01, "relaxation_energy_eV": 1.0, "mean_phonon_energy_meV": 68, "huang_rhys_factor": null, "classical_barrier_to_nonradiative_capture_eV": 2.26, "emission_peak_if_radiative_eV": 3.01, "emission_width_at_300_K_eV": 0.66}}, "structure": {"cell": {"a": 9.968, "b": 8.89, "c": 5.554, "beta": 109.84}, "sites": [["Ti", "4e", 0, 0.1019, 0.25], ["Ge", "8f", 0.2049, 0.4139, 0.2571], ["O", "8f", 0.1075, 0.0681, 0.6252], ["O", "8f", 0.1346, 0.4768, 0.9442], ["O", "8f", 0.1418, 0.23, 0.2448]], "relaxed_in": "r²SCAN", "starting_structure": "a calculated one from the Alexandria database"}, "ground_state": {"method": "r²SCAN", "program": "our DFT code", "energy_above_hull_meV_per_atom": 51, "magnetic_order": "none"}, "notes_on_the_results": {"notes": ["Charges from +1 to −3 were calculated, in a supercell of 72 atoms whose images lie 10.0 Å apart. There, at one mean-value k-point, away from Γ, VASP relaxed 23 defect structures with PBEsol, and then, with r²SCAN, the best at each charge that the defect held. A relaxation stops, often at its first step in the second functional, once it is predicted to gain under 4 meV more in the first or 8 meV in the second, and that gain is counted. One that runs out of steps may have up to 50 meV left. The size correction (after Kumagai and Oba) uses a static permittivity of 9.3 to 13.0 by axis. Of the two sites on which it settled, it is on the one that is lowest at a charge of +1, by 0.07 eV in PBEsol. Its other charges were started only there, and on another site its levels may differ.", "Aligned by the mean electrostatic potential, HSE06's valence-band top lies 0.80 eV below r²SCAN's, and its conduction-band bottom 0.53 eV above r²SCAN's, whose gap is 3.80 eV with the supercell's settings. Unless it is said below, a deep level stays put while those edges move, so its depth changes by that edge's shift.", "The formation energies and levels are from single points in our DFT code with r²SCAN, at the same k-point, on the structures that VASP relaxed: the perfect cell's and the defect's at charges of +1, 0, −1, −2 and −3, and also as the trapped electron distorts it. The elements' energies are our DFT code's too, as the chemical potentials are. The structures, the spins, the orbitals that decide which states count and the relaxation that follows a capture are VASP's. So are r²SCAN's own gap and band edges above, and the energy by which the perfect crystal traps a carrier, which therefore compares only roughly with the energies here.", "At the level (+1/0) the electron is localised on a single Ti (one with 6 O neighbours). Its energy is taken from the orbital that it fills, in the distorted cell with that orbital empty, since r²SCAN would spread it out, and moves with the conduction-band bottom from r²SCAN to HSE06. The level (0/−1) isn't settled, since if the localised electron comes out too deep, it comes out too near the conduction band. The crossing (+1/−1) doesn't depend on that, and lies 4.22 eV above the valence-band top.", "At a charge of +1, it has 2 Ge at 2.17 to 2.41 Å, where O had 2 Ge at 1.73 Å, and lies 0.6 Å off the site, and one Ge atom has moved 0.8 Å away from the defect's site. At a charge of −1, it has 1 Ge at 2.28 Å, 1 Ti at 2.56 Å and 2 O at 2.61 Å, where O had 2 Ge at 1.73 Å and 1 O at 2.74 Å (of which 1 Ge is now 3.11 Å away), and lies 2.0 Å off the site, and one O atom has moved 0.7 Å away from the defect's site. At a charge of −2, with one unpaired electron and 46% of the atoms' spin on two Ge and one Ti, it has 1 Ge at 2.41 Å, 1 Ti at 2.57 Å and 5 O at 2.59 to 2.94 Å, where O had 2 Ge at 1.73 Å and 2 O at 2.74 to 2.82 Å (of which 1 Ge is now 3.15 Å away), and lies 2.0 Å off the site, and one O atom has moved 0.7 Å away from the defect's site. At a charge of −3, it has 1 Ge at 2.51 Å, 1 Ti at 2.58 Å and 6 O at 2.64 to 2.99 Å, where O had 2 Ge at 1.73 Å and 3 O at 2.74 to 2.98 Å (of which 1 Ge is now 3.20 Å away), and lies 2.1 Å off the site, and one O atom has moved 0.7 Å away from the defect's site. At a charge of 0 the defect has the localised electron. 88% of its orbital is on one Ti. The Ti's 6 bonds to O, of 1.82 to 2.10 Å, change by between −0.03 and +0.27 Å. A bond forms between one Ge and one O, which close from 2.92 to 2.06 Å.", "These energies put the crystal 51 meV per atom above its competing phases of other formulas, so it is taken as level with them, which narrows the chemical potentials' range or fixes them.", "At a charge of 0 the defect can capture a hole from the valence-band top, which frees 4.01 eV. The atoms then move, by 7.0 amu^½ Å in mass-weighted distance, and give 1.00 eV to phonons, so the emission peaks at 3.01 eV. Of that relaxation, 0.33 eV is the correction for the cell's size, mostly for the ions' polarisation beyond it. The motion and its forces are only those within the cell. By the forces that set off that motion, the phonons' mean energy is 68 meV, and so the Huang–Rhys factor is 15. That makes the band 0.62 eV wide at half its height in the cold, and 0.66 eV at 300 K. The two states' parabolas cross 2.3 eV up, which is the classical barrier to capture without light. Any error in HSE06's gap passes into these energies. Stiff modes rule the phonons' mean energy, and far softer ones the atoms' motion, so that Huang–Rhys factor can't be trusted. The hole is taken from its band's edge, though by this method it first traps itself in this crystal, by 0.80 eV, which would lower the zero-phonon line by as much. In our tests in GaN, this method's emission peaks were 0.15 to 0.9 eV too low.", "At a charge of −3 at least one starting structure didn't settle, or rearranged the whole cell, and is left out. It didn't settle on every site, so a lower one may have been missed.", "A charge more negative than −1 would be unusual for this defect, and isn't counted. Its last electrons may be trapped on the host's atoms beside it. By this method an electron also traps itself in the perfect crystal, by 0.65 eV, so no more than the rest of its depth binds it to the defect. Whether a charge more negative than −1 is stable isn't known, since that turns on an energy that this method can't give.", "These numbers aren't settled, and are only for information. With the Fermi level at the valence-band top, the formation energy came out at 11.00 eV at a charge of −2 and 15.95 eV at −3. Counted from the valence-band top, the runs put the level (0/−1) at 4.43 eV, the level (−1/−2) at 4.79 eV and the level (−2/−3) at 4.96 eV.", "Cl₂ and O₂ are taken as no richer than at 1000 K and 1 bar, and all else is at 0 K. With the Fermi level less than 2.23 eV above the valence-band top its energy is below zero, so it would form until it had pushed the Fermi level back. No growth is in equilibrium with so unstable a crystal. Its own atoms' chemical potentials are on average 0.05 eV higher than those that are used, and one element's may be many times that, which would shift the formation energies, but not the levels. The supercell's shape and volume were held, and the strain around this Cl reaches its images, so the formation energies may be too high or too low.", "The charge 0 is stable by only 0.21 eV, which is within this method's error, so it may not be stable at all. At a charge of −1, −2 and −3 it has moved so far that it is really an interstitial beside a vacancy. Only the nearest neighbours are listed, so longer bonds may be left out. In such a compound of Ti, HSE06's gap may be too wide as well as too narrow, and the levels' depths err with it. The edges' error also passes into the formation energies of charged states, and of those with a shallow or localised carrier."]}, "run_times": {"this_property": ["Our DFT code, r²SCAN single point, 8 runs: from 8 s (18 atoms, 36 k-points) to 82 s (72 atoms, 1 k-point, spin-polarised, charged cell) on 4 vCPUs, summing to 5.8 min.", "Our DFT code, HSE06 single point with band energies (18 atoms, 30 k-points, bands at 3 k-points): 69 s on 16 vCPUs (AMD EPYC).", "Our DFT code, r²SCAN single point with band energies, 2 runs (18 atoms, 90 k-points): 14 s (bands at 4 k-points) and 16 s (bands at 14 k-points) on 4 vCPUs.", "Our DFT code, r²SCAN DFPT Γ-point phonons, permittivity and Born charges with their ground state (18 atoms, 36 k-points, further k-points of its own for the field's response): 34 s on 16 vCPUs (AMD EPYC).", "pydefect, finite-size charge corrections, 32 runs: 1 to 3 s each on 4 vCPUs, summing to 66 s.", "Its runs, timed or not, include those on the perfect crystal, and any on an element, but not those behind its hull of competing phases."]}}